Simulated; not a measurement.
{"formula": "Ta6CoRu5", "space_group": "C2/m", "property": "magnetic moments under pressure", "method": {"name": "r²SCAN, from cells of slightly less and more volume with the shape and atoms relaxed, at 0 K", "program": "dft", "known_error": "In our tests of r²SCAN on three strongly magnetic metals, the net moment's fall with pressure was within 12% of the measured one in two of them, but three times too small in YFe₂, and in 29 crystals whose d ln m/d ln V was 1 or more, another meta-GGA found no magnetic order in half, and typically differed by a factor of two in the rest."}, "notes": ["The values leave out spin–orbit coupling.", "The remaining notes are on the crystal's structure and ground state.", "r²SCAN puts the magnetic metals Cr, Fe and Co too low in energy beside many of their compounds, so one that has been made can seem unstable, most of all where that element is among its competing phases.", "r²SCAN can give a metal moments that are too large, or that the real one lacks, and can choose the wrong order."], "structure": {"cell": {"a": 14.318, "b": 4.313, "c": 6.858, "beta": 118.16}, "sites": [["Ta", "4i", 0.159, 0, 0.4091], ["Ta", "4i", 0.1779, 0, 0.9296], ["Ta", "4i", 0.4801, 0, 0.2285], ["Co", "2a", 0, 0, 0], ["Ru", "2c", 0, 0, 0.5], ["Ru", "4i", 0.3336, 0, 0.3627], ["Ru", "4i", 0.3362, 0, 0.8056]], "relaxed_in": "r²SCAN", "starting_structure": "a calculated one from the Alexandria database"}, "values": {"log_moment_slope_with_log_volume": 1.1, "hydrostatic_bulk_modulus_GPa": 256}, "ground_state": {"method": "r²SCAN", "program": "dft", "energy_above_hull_meV_per_atom": 34, "magnetic_order": "antiferromagnetic"}, "notes_on_the_results": {"notes": ["With 2% less and more volume (steps of 0.02 in ln V), and the shape and atoms relaxed, in the same magnetic order, the pressure changes by +5.33 and −4.90 GPa, which is a bulk modulus of 256 GPa. Each 1% of volume changes a by 0.32%, b by 0.35% and c by 0.32%, and the angles too.", "The integral of the spin density's size, which is 0.19 μB per atom, changes by −2.27% when squeezed and by +2.15% when stretched, so d ln m/d ln V is 1.10."]}, "run_times": {"this_property": ["r²SCAN relaxation in a fixed cell, 7 runs (24 atoms, 225 k-points, spin-polarised): from 2.8 min (4 steps) to 6.8 min (6 steps) on 16 vCPUs (Intel Xeon), summing to 28 min."]}}